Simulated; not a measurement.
{"formula": "LaYO3", "space_group": "Ibca", "property": "refractive index and optical absorption", "method": {"name": "r²SCAN by independent particles, moved to HSE06's gap, without excitons, local fields, phonons or spin–orbit coupling", "program": "dft", "known_error": "In our tests on 54 crystals with direct gaps over 1.2 eV, it missed the refractive index measured below the gap by 3% on average, while Abbe numbers were about a quarter too high, and absorption near the edge was often only half the measured."}, "notes": ["r²SCAN misplaces the f levels of La, so the transitions from or to them are unreliable.", "The remaining notes are on the crystal's structure and ground state.", "The gap in r²SCAN is typically 20 to 30% too narrow, by our tests."], "caution": "The crystal's structure or ground state is in some doubt; see the notes after the results.", "values": {"refractive_index_at_long_wavelengths": 1.92, "electronic_permittivity": 3.7, "refractive_index_at_589_nm": 1.96, "refractive_index_at_589_nm_by_polarisation": {"along a": 1.95, "along b": 1.96, "along c": 1.96}, "birefringence_at_long_wavelengths": 0.009, "birefringence_at_589_nm": 0.011, "abbe_number": 39, "onset_of_direct_absorption_at_1_per_μm_eV": 5.41, "onset_above_band_gap_eV": 0.19, "onset_of_direct_absorption_at_10_per_μm_eV": 5.96, "direct_absorption_at_589_nm_per_μm": 0, "efficiency_of_an_ideal_solar_cell_0.5_μm_thick_by_direct_absorption_percent": 0.0}, "structure": {"cell": {"a": 10.971, "b": 10.992, "c": 11.023}, "sites": [["La", "8a", 0, 0, 0], ["La", "8d", 0.25, 0.2236, 0], ["Y", "8c", 0.2182, 0, 0.25], ["Y", "8e", 0, 0.25, 0.2779], ["O", "16f", 0.098, 0.142, 0.1342], ["O", "16f", 0.1308, 0.1037, 0.8497], ["O", "16f", 0.1404, 0.1262, 0.3907]], "relaxed_in": "r²SCAN", "starting_structure": "an ordered model of a disordered alloy, made by putting other elements into a structure from the Materials Project or the Crystallography Open Database and relaxing it with the learned potential PET-OMat"}, "ground_state": {"method": "r²SCAN", "program": "dft", "energy_above_hull_meV_per_atom": 32, "magnetic_order": "none"}, "notes_on_the_results": {"notes": ["Every transition is moved up by 1.00 eV, which makes the least direct gap 5.23 eV, as in HSE06. That is also its band gap.", "The transition across r²SCAN's least direct gap, at Γ, is weak: its Kane energy 2|p|²/m is 0.08 eV, as a mean over polarisations (0.00 along a, 0.00 along b and 0.24 along c). The first transition at that point whose mean Kane energy is 1 eV or more lies 0.98 eV higher.", "Some polarisation reaches 1 per μm at 5.38 eV, and at 5.46 eV all of them do, a spread of 0.08 eV. By axis, it is first reached at 5.38 eV along a, 5.46 eV along b and 5.43 eV along c.", "Up to 12 eV, the mean ε₂, smoothed, has peaks of 5.1 at 7.7 eV and 5.5 at 10.8 eV.", "The onsets share the error of HSE06's gap. In our tests on crystals other than halides to which it gave 4 to 6 eV, HSE06 missed 14 measured band gaps by 0.4 eV on average, nearly always too narrow, and 28 edges of absorption by as much, either way.", "The remaining notes are on the crystal's structure and ground state.", "Another structure of this formula, one from the Materials Project in space group Pnma, lies 16 meV per atom below the crystal."]}, "run_times": {"this_property": ["HSE06 single point with band energies (40 atoms, 2×2×2 k-mesh, bands at 1 k-point): 27 s on 16 vCPUs (AMD EPYC).", "r²SCAN single point with independent-particle optics, 2 runs (40 atoms, 3×3×3 k-mesh): 22 s (1 k-point for the optics, 210 empty bands) and 8.0 min (270 empty bands) on 16 vCPUs (AMD EPYC).", "Together these used 2.3 vCPU-hours."]}}